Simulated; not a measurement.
{"formula": "Y2PtGa3", "space_group": "Cm", "property": "electric field gradients and quadrupole couplings", "method": {"name": "r²SCAN", "program": "dft", "known_error": "These runs use's own PAW data, which differ from the ground state's."}, "notes": ["The gradients are for atoms at rest. Vzz is the tensor's principal value of largest size. A coupling is the size of eQVzz/h, for the isotope's tabulated quadrupole moment Q (Stone, IAEA, INDC(NDS)-0833, 2021). A site's number counts its element's sites in the structure's order.", "Spin–orbit coupling is left out, which can move the gradients at and beside Pt. In our tests it moved some heavy elements' by next to nothing, and Bi's in Bi₂Se₃ by over half.", "We haven't compared a gradient at Pt with measurement, so the known error doesn't cover it."], "caution": "Some of these results are doubtful; see the notes after them.", "structure": {"cell": {"a": 10.286, "b": 4.404, "c": 7.124, "beta": 132.44}, "sites": [["Y", "2a", 0, 0, 0], ["Y", "2a", 0.0853, 0, 0.5929], ["Pt", "2a", 0.3737, 0, 0.5856], ["Ga", "2a", 0.3762, 0, 0.1988], ["Ga", "2a", 0.6986, 0, 0.9959], ["Ga", "2a", 0.7069, 0, 0.4049]], "relaxed_in": "r²SCAN", "starting_structure": "a calculated one from the Alexandria database"}, "values": {"sites": {"Y1": {"Vzz_1e21_V_per_m2": 3.88, "asymmetry": 0.81}, "Y2": {"Vzz_1e21_V_per_m2": 6.16, "asymmetry": 0.79}, "Pt": {"Vzz_1e21_V_per_m2": -12.3, "asymmetry": 0.98}, "Ga1": {"Vzz_1e21_V_per_m2": -3.33, "asymmetry": 0.08, "isotope": "69Ga", "quadrupole_coupling_size_MHz": 13.8, "highest_NQR_line_MHz": 6.9}, "Ga2": {"Vzz_1e21_V_per_m2": -3.86, "asymmetry": 0.31, "isotope": "69Ga", "quadrupole_coupling_size_MHz": 15.9, "highest_NQR_line_MHz": 8.1}, "Ga3": {"Vzz_1e21_V_per_m2": 8.68, "asymmetry": 0.69, "isotope": "69Ga", "quadrupole_coupling_size_MHz": 35.9, "highest_NQR_line_MHz": 19.3}}}, "ground_state": {"method": "r²SCAN", "program": "dft", "energy_above_hull_meV_per_atom": 26, "magnetic_order": "none"}, "notes_on_the_results": {"notes": ["By Löwdin's projections in the DFT code, Pt's d orbitals hold 8.96 electrons, and dxy + dx²−y² − (dxz + dyz)/2 − dz² is −0.01, with z along the axis of Vzz. These counts move charge from anions to cations, so they compare only between sites with like neighbours, and to about 0.03 electron. A positive imbalance makes Vzz more positive, but uneven p orbitals, which aren't counted, often outweigh it.", "The gradient at Pt is what is left of large parts that cancel.", "At Y1, Y2, Ga1, Ga2 and Ga3, a coarser mesh of k-points may change the gradient by up to a quarter, or by 0.04 × 10²¹ V/m² where it is small.", "Where the asymmetry is near 1, Vzz's sign and axis say little."]}, "run_times": {"this_property": ["r²SCAN single point with electric field gradients (6 atoms, 3,456 k-points): 2.4 min on 4 vCPUs (Intel Xeon).", "r²SCAN single point with electric field gradients on a coarser k-mesh as a check (6 atoms, 1,620 k-points): 62 s on 4 vCPUs (Intel Xeon).", "r²SCAN single point (6 atoms, 768 k-points): 46 s on 4 vCPUs (AMD EPYC).", "Together these used 17 vCPU-minutes."]}}